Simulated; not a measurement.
{"formula": "Cd4Te3S", "space_group": "Pmm2", "property": "point defect", "of": {"defect": "Cd vacancy", "site": ["Cd", "1b", 0, 0.5, 0.0561]}, "method": {"name": "HSE06 supercell at one k-point, with the atoms held where r²SCAN+rVV10 left them after a search in PBEsol, and corrected for its size", "program": "VASP 6.6.1, with our DFT code for the band gap and the permittivities, and pydefect 0.10.1 for the correction", "known_error": "This sort of defect wasn't checked systematically, but donors' levels deeper than 0.1 eV were 0.3 eV from measured ones on average, and anion vacancies' 0.5 eV; it binds localised holes less deeply than our study in r²SCAN, by up to 2 eV in the widest gaps."}, "notes": ["Charges from +4 to −2 were calculated, in a supercell of 48 atoms whose images lie 11.0 Å apart. There, at one mean-value k-point, away from Γ, VASP relaxed 29 defect structures with PBEsol, and then, with r²SCAN+rVV10, the best at each charge that the defect held. A relaxation stops, often at its first step in the second functional, once it is predicted to gain under 4 meV more in the first or 8 meV in the second, and that gain is counted. One that runs out of steps may have up to 50 meV left. The size correction (after Kumagai and Oba) uses a static permittivity of 10.3 to 10.6 by axis. Of three sites it is on the one that is lowest at a charge of −2, by 0.06 and 0.11 eV in PBEsol. Its other charges were started only there, and on another site its levels may differ.", "The remaining notes are on the crystal's structure and ground state.", "Without spin–orbit coupling, a narrow gap in r²SCAN+rVV10 of a compound of Sb, Te, Hg or Tl can be too wide as well as too narrow.", "With spin–orbit coupling a gap in r²SCAN+rVV10 is usually too narrow, so it needn't be nearer the real one than the gap without."], "caution": "Some of these results are doubtful; see the notes after them.", "values": {"host_band_gap_eV": 1.35, "stable_charges": [2, 0, -2], "further_charges_may_be_stable": true, "transition_levels": [{"charges": "+2/0", "above_valence_band_eV": 0.06, "below_conduction_band_eV": 1.29}, {"charges": "0/-2", "above_valence_band_eV": 0.57, "below_conduction_band_eV": 0.78}]}, "structure": {"cell": {"a": 4.493, "b": 9.017, "c": 6.305}, "sites": [["Cd", "1a", 0, 0, 0], ["Cd", "1b", 0, 0.5, 0.0561], ["Cd", "2h", 0.5, 0.2697, 0.4989], ["Te", "1c", 0.5, 0, 0.2673], ["Te", "2g", 0, 0.2628, 0.7653], ["S", "1d", 0.5, 0.5, 0.2623]], "relaxed_in": "r²SCAN+rVV10", "starting_structure": "a calculated one, made by putting other elements into a structure from the Materials Project or the Crystallography Open Database and relaxing it with the learned potential PET-OMat"}, "ground_state": {"method": "r²SCAN+rVV10", "program": "our DFT code", "energy_above_hull_meV_per_atom": 21, "magnetic_order": "none"}, "notes_on_the_results": {"notes": ["VASP then ran HSE06 on five of the defect's structures and on the perfect cell, with the atoms held. Those are the states that were stable in r²SCAN or might become so, and the hybrid hasn't tested any other charge. The valence-band top is the perfect cell's highest level, moved by r²SCAN's step from its k-point to the true top, and the gap of 1.3 eV is HSE06's by our DFT code. These values leave out spin–orbit coupling, which narrows the ground state's gap by 0.18 eV.", "As the Fermi level rises through the gap, the defect's charge goes from +2 to 0, then −2. (+2/0) lies 0.06 eV above the valence-band top and 1.29 eV below the conduction-band bottom. It takes more than one electron at once, and there the charge +1 lies at most 0.06 eV higher (which is what a free hole adds to the charge of 0), so the size of any negative U isn't known. (0/−2) lies 0.57 eV above the valence-band top and 0.78 eV below the conduction-band bottom. It takes more than one electron at once, but there the charge −1 lies 0.04 eV higher, so near that a negative U isn't shown.", "Counting from the valence-band top, the study from r²SCAN+rVV10's energies, in the same gap, has (0/−1) unsettled at 0.23 eV; (−1/−2) at 0.64 eV. That study's energy at a charge of −1 isn't plain r²SCAN's, whose self-interaction tends to spread a carrier. The trapped hole's energy is taken from its orbital, as calculated in the same structure without that carrier.", "At a charge of −2, its 2 nearest S (at first 2.60 Å away) move by under 0.05 Å on average, and its 2 nearest Te (at first 2.82 Å away) move about 0.3 Å inwards. At a charge of 0, its 2 nearest S (at first 2.60 Å away) move about 0.05 Å inwards, and its 2 nearest Te (at first 2.82 Å away) move about 0.55 Å inwards, and two Te have formed a bond of 2.82 Å. At a charge of +2, one Te atom nearby moves 3.3 Å, into the empty site, and then has 2 S at 2.70 Å and 1 Te at 2.85 Å.", "With self-interaction taken out, the study in r²SCAN traps a hole 0.64 eV from the valence-band top, at a charge of −1. Methods can differ by half an eV or more on such a carrier, even on one structure.", "At a charge of 0 or above, the vacancy's holes can bond the anions around it in many ways. So further starting structures brought those anions together, or moved one towards the empty site. The most promising new structures, if any, were also relaxed in r²SCAN+rVV10, and count where it finds them clearly lower. A still lower one isn't ruled out. That near the valence-band top, and at so high a charge, (+2/0) may not lie in the gap at all, given the error of the correction for the cell's size.", "At a charge of +2 it has in effect become Te on Cd's site beside a vacancy of Te. No barrier to that change was calculated, so a plain vacancy may persist, with other levels. Only the nearest neighbours are listed, so longer bonds may be left out.", "The remaining notes are on the crystal's structure and ground state.", "Another structure of this formula, one from Alexandria in space group Pmn2_1, lies 7 meV per atom below the crystal."]}, "run_times": {"this_property": ["Our DFT code, r²SCAN single point, 2 runs (8 atoms): 12 s (140 k-points) and 21 s (36 k-points) on 4 vCPUs (AMD EPYC).", "Our DFT code, r²SCAN single point with band energies, 4 runs (8 atoms): from 11 s (96 k-points, bands at 4 k-points) to 65 s (96 k-points, bands at 108 k-points) on 4 vCPUs, summing to 2.3 min.", "Our DFT code, HSE06 single point (8 atoms, 72 k-points): 81 s on 16 vCPUs (AMD EPYC).", "Our DFT code, r²SCAN DFPT Γ-point phonons, permittivity and Born charges with their ground state (8 atoms, 96 k-points, 350-point k-mesh for the density and further k-points of its own for the field's response): 9.9 min on 4 vCPUs (Intel Xeon Platinum 8488C).", "pydefect, finite-size charge corrections, 38 runs: 2 to 4 s each on 4 vCPUs, summing to 87 s.", "Its runs, timed or not, include those on the perfect crystal, and the semilocal search for the defect's structures."]}}